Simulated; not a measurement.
{"formula": "EuSe", "space_group": "Pm-3m", "property": "magnetic moments under pressure", "method": {"name": "r²SCAN+rVV10, from cells of slightly less and more volume with the shape and atoms relaxed, at 0 K", "program": "dft", "known_error": "In our tests of r²SCAN on three strongly magnetic metals, the net moment's fall with pressure was within 12% of the measured one in two of them, but three times too small in YFe₂, and in 29 crystals whose d ln m/d ln V was 1 or more, another meta-GGA found no magnetic order in half, and typically differed by a factor of two in the rest."}, "notes": ["The remaining notes are on the crystal's structure and ground state.", "r²SCAN can make the volume of a compound of divalent Eu 5% too small."], "caution": "The crystal's structure or ground state is in some doubt; see the notes after the results.", "values": {"log_moment_slope_with_log_volume": 0.0, "hydrostatic_bulk_modulus_GPa": 53.4}, "measured": ["Measured on EuSe (cubic, Fm-3m): bulk modulus 53 GPa.", "Measured on EuSe (cubic, Fm-3m): bulk modulus 48 GPa.", "Measured on EuSe (cubic, Fm-3m): bulk modulus 52 GPa."], "structure": {"cell": {"a": 3.707}, "sites": [["Eu", "1a", 0, 0, 0], ["Se", "1b", 0.5, 0.5, 0.5]], "relaxed_in": "r²SCAN+rVV10", "starting_structure": "a calculated one from the Open Quantum Materials Database"}, "ground_state": {"method": "r²SCAN+rVV10", "program": "dft", "energy_above_hull_meV_per_atom": 287, "magnetic_order": "ferromagnetic"}, "notes_on_the_results": {"notes": ["With 2% less and more volume (steps of 0.02 in ln V), and the shape and atoms relaxed, in the same magnetic order, the pressure changes by +1.12 and −1.02 GPa, which is a bulk modulus of 53.4 GPa.", "The integral of the spin density's size, which is 3.58 μB per atom, changes by 0.00% when squeezed and by 0.00% when stretched, so d ln m/d ln V is 0.00. The net moment doesn't change.", "The remaining notes are on the crystal's structure and ground state.", "The crystal lies 287 meV per atom above another structure of this formula, a measured one (COD 9008634) in space group Fm-3m.", "r²SCAN puts europium's filled 4f states too high, which often closes a gap, and then makes its magnetic order unreliable. In that functional the crystal's electrons nearly fill whole bands, so the real one may well be a semiconductor.", "r²SCAN+rVV10 can choose the wrong magnetic order in a metal."]}, "run_times": {"this_property": ["r²SCAN+rVV10 relaxation in a fixed cell, 3 runs (2 atoms, 4,394 k-points, spin-polarised, 1 step): 9 s each on 16 vCPUs (Intel Xeon), summing to 27 s."]}}